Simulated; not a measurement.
{"material": "monolayer WSSe (Se side down) on Mo(100)", "family": "contacts to monolayer semiconductors", "design": {"channel": "Se-down-WSSe", "contact": "Mo", "face": "(100)"}, "system": "monolayer WSSe (Se side down) on Mo(100)", "channel": "WSSe (Se side down)", "contact": "Mo", "contact_structure": "bcc", "contact_face": "(100)", "method": "One unstrained sheet on a slab of the contact, relaxed in r²SCAN+rVV10 by our DFT code, with 0.1 eV of Gaussian smearing, from a structure that the learned potential PET-MAD had chosen and relaxed. The free sheet's HSE06 band edges, with spin–orbit shifts from r²SCAN in VASP, are placed by the electrostatic potential at the sheet's innermost atoms. The values are the cells' weighted mean.", "check_against_measurements": {"summary": "Against published spectra of 18 monolayers on clean conductors (such as those of Bruix et al.), hole barriers were 0.20 eV off (root mean square, and 0.64 at worst), and the change from one channel to another 0.13 eV off, while three monolayer transistors' electron barriers (Xing et al. and Liu et al.) were 0.16 to 0.63 eV under the calculated ones. The change from one contact to another is much less sure: in those spectra it was 0.23 eV off, no better than predicting no change (0.20), and in devices, mostly of thicker flakes that were calculated as one sheet, it was 0.34 eV off against 0.42, a gain that rests on one laboratory's series, with only 5 of 14 large calculated changes measured at half their size or more. One more measured contact gave no result, as its relaxation didn't settle. A later comparison, with one spectrum each of MoSSe, WSSe, PtTe₂, phosphorene, arsenene and PbI₂ (such as that of Sakano et al.), was worse: their hole barriers were 0.38 eV off (0.73 for phosphorene), and a change of channel 0.41 eV, against 0.73 for predicting none. Beyond those, only the dichalcogenides of Mo and W, PtSe₂, InSe and GaSe were compared. The other properties, the metallic compounds and most of the other contacts weren't.", "properties": {"electron barrier": {"bar": "missed, with an error of 0.23 eV in a change of contact in spectra, against 0.20 for predicting no change, though it met the bar in devices and, over all the spectra, for a change of channel", "least_change_taken_as_resolved": "0.45 eV"}, "hole barrier": {"bar": "missed, with an error of 0.23 eV in a change of contact in spectra, against 0.20 for predicting no change, though it met the bar in devices and, over all the spectra, for a change of channel", "least_change_taken_as_resolved": "0.45 eV"}}, "failed": {"a barrier's change between two contacts, against spectra": "an error in a change of 0.23 eV, against a bar of 0.40 and 0.20 for predicting no change, though it beat that against devices"}}, "limits": "This is an ideal, clean and static contact to an undoped sheet, unlike a metal that is evaporated straight onto one. The free sheet's edges are moved rigidly, which leaves out the contact's screening of the gap and the mixing of their states. Barriers read from transistors can be far lower. Only pure Fe, Co and Ni have spin, and no charge density wave is looked for, though a contact's free top layer can relax into one. The sheet can shift one thin slab's work function by up to about 0.3 eV.", "notes": ["its edges are moved with the potential at its middle, so once carriers enter a band that lies on one side, the barriers can be off by about 0.3 eV"], "caution": "Some of these results are doubtful; see the notes after them.", "definitions": "The electron barrier is the sheet's conduction edge less the Fermi level, and the hole barrier the Fermi level less its valence edge. The spacing is between the two facing planes of atoms. The work of separation parts the two without letting either relax.", "free_sheet": {"structure": "Janus 2H", "lattice_A": [3.233, 3.233], "ionisation_energy_eV": 5.216, "electron_affinity_eV": 3.286}, "values": {"electron_barrier_eV": 0.791, "hole_barrier_eV": 1.139, "work_function_of_slab_underside_eV": 3.912, "vacuum_level_change_on_adding_sheet_eV": 0.84, "rigid_work_of_separation_J_per_m2": 1.521, "spacing_between_outer_planes_A": 2.425}, "cells": [{"contact_thickness": "6 planes", "contact_strains": [0.0284, -0.0284], "area_A2": 108.62, "weight": 0.5, "values": {"electron_barrier_eV": 0.785, "hole_barrier_eV": 1.145, "work_function_of_slab_underside_eV": 3.88, "vacuum_level_change_on_adding_sheet_eV": 0.865, "rigid_work_of_separation_J_per_m2": 1.539, "spacing_between_outer_planes_A": 2.417}, "largest_force_eV_per_A": 0.024, "structure_from_learned_potential": {"cell_A": [[-9.699, 0.0, 0.0], [3.233, -11.199, 0.0], [0.0, 0.0, 27.367]], "symbols": ["W", "S", "Se", "W", "S", "Se", "W", "S", "Se", "W", "S", "Se", "W", "S", "Se", "W", "S", "Se", "W", "S", "Se", "W", "S", "Se", "W", "S", "Se", "W", "S", "Se", "W", "S", "Se", "W", "S", "Se", "Mo", "Mo", "Mo", "Mo", "Mo", "Mo", "Mo", "Mo", "Mo", "Mo", "Mo", "Mo", "Mo", "Mo", "Mo", "Mo", "Mo", "Mo", "Mo", "Mo", "Mo", "Mo", "Mo", "Mo", "Mo", "Mo", "Mo", "Mo", "Mo", "Mo", "Mo", "Mo", "Mo", "Mo", "Mo", "Mo", "Mo", "Mo", "Mo", "Mo", "Mo", "Mo", "Mo", "Mo", "Mo", "Mo", "Mo", "Mo", "Mo", "Mo", "Mo", "Mo", "Mo", "Mo", "Mo", "Mo", "Mo", "Mo", "Mo", "Mo", "Mo", "Mo", "Mo", "Mo", "Mo", "Mo"], "positions_A": [[-8.142, -16.898, 18.8], [-8.157, -15.04, 20.343], [-8.155, -15.006, 17.117], [-9.793, -14.114, 18.827], [-9.815, -12.257, 20.367], [-9.83, -12.24, 17.117], [-11.43, -11.304, 18.838], [-11.439, -9.428, 20.366], [-11.444, -9.445, 17.125], [-4.945, -16.918, 18.823], [-4.939, -15.043, 20.353], [-4.92, -15.04, 17.14], [-6.544, -14.081, 18.82], [-6.568, -12.229, 20.366], [-6.571, -12.196, 17.115], [-8.204, -11.327, 18.84], [-8.212, -9.443, 20.358], [-8.238, -9.469, 17.134], [-9.83, -8.495, 18.829], [-9.796, -6.632, 20.35], [-9.76, -6.67, 17.059], [-1.7, -16.899, 18.814], [-1.698, -15.054, 20.36], [-1.706, -15.035, 17.095], [-3.309, -14.119, 18.834], [-3.348, -12.234, 20.363], [-3.355, -12.23, 17.164], [-4.972, -11.267, 18.838], [-4.967, -9.407, 20.366], [-4.967, -9.397, 17.108], [-6.592, -8.509, 18.826], [-6.557, -6.637, 20.345], [-6.562, -6.663, 17.102], [-3.343, -8.48, 18.834], [-3.308, -6.609, 20.343], [-3.302, -6.63, 17.094], [1.128, -7.043, 14.656], [0.473, -10.089, 14.701], [0.006, -0.129, 14.658], [-1.009, -3.134, 14.682], [-1.921, -6.181, 14.737], [-2.543, -9.22, 14.663], [-3.786, -1.904, 14.679], [-4.774, -4.97, 14.683], [-5.536, -8.202, 14.664], [-6.737, -1.017, 14.626], [-7.716, -4.039, 14.626], [2.229, -9.143, 13.227], [-1.908, -1.011, 13.222], [-8.681, -2.045, 13.224], [0.124, -5.096, 13.251], [-0.729, -8.141, 13.246], [-4.832, 0.009, 13.242], [-2.812, -4.085, 13.24], [-3.689, -7.142, 13.239], [-4.554, -10.188, 13.224], [-5.728, -3.05, 13.224], [-6.612, -6.097, 13.222], [0.0, 0.0, 11.551], [-0.882, -3.054, 11.551], [-7.642, -4.072, 11.551], [1.176, -7.127, 11.551], [0.294, -10.181, 11.551], [-3.821, -2.036, 11.551], [-1.764, -6.109, 11.551], [-2.645, -9.163, 11.551], [-6.76, -1.018, 11.551], [-4.702, -5.091, 11.551], [-5.584, -8.145, 11.551], [-8.67, -2.036, 10.055], [0.147, -5.091, 10.055], [-6.613, -6.109, 10.055], [2.204, -9.163, 10.055], [-1.91, -1.018, 10.055], [-2.792, -4.072, 10.055], [-0.735, -8.145, 10.055], [-4.85, 0.0, 10.055], [-5.731, -3.054, 10.055], [-3.674, -7.127, 10.055], [-4.556, -10.181, 10.055], [-7.642, -4.072, 8.359], [1.176, -7.127, 8.359], [-5.584, -8.145, 8.359], [0.0, 0.0, 8.359], [-0.882, -3.054, 8.359], [-1.764, -6.109, 8.359], [0.294, -10.181, 8.359], [-3.821, -2.036, 8.359], [-4.702, -5.091, 8.359], [-2.645, -9.163, 8.359], [-6.76, -1.018, 8.359], [-6.613, -6.109, 7.0], [2.204, -9.163, 7.0], [-4.556, -10.181, 7.0], [-8.67, -2.036, 7.0], [0.147, -5.091, 7.0], [-0.735, -8.145, 7.0], [-1.91, -1.018, 7.0], [-2.792, -4.072, 7.0], [-3.674, -7.127, 7.0], [-4.85, 0.0, 7.0], [-5.731, -3.054, 7.0]]}, "structure_after_dft": {"cell_A": [[-9.699, 0.0, 0.0], [3.233, -11.199, 0.0], [0.0, 0.0, 27.367]], "symbols": ["W", "S", "Se", "W", "S", "Se", "W", "S", "Se", "W", "S", "Se", "W", "S", "Se", "W", "S", "Se", "W", "S", "Se", "W", "S", "Se", "W", "S", "Se", "W", "S", "Se", "W", "S", "Se", "W", "S", "Se", "Mo", "Mo", "Mo", "Mo", "Mo", "Mo", "Mo", "Mo", "Mo", "Mo", "Mo", "Mo", "Mo", "Mo", "Mo", "Mo", "Mo", "Mo", "Mo", "Mo", "Mo", "Mo", "Mo", "Mo", "Mo", "Mo", "Mo", "Mo", "Mo", "Mo", "Mo", "Mo", "Mo", "Mo", "Mo", "Mo", "Mo", "Mo", "Mo", "Mo", "Mo", "Mo", "Mo", "Mo", "Mo", "Mo", "Mo", "Mo", "Mo", "Mo", "Mo", "Mo", "Mo", "Mo", "Mo", "Mo", "Mo", "Mo", "Mo", "Mo", "Mo", "Mo", "Mo", "Mo", "Mo", "Mo"], "positions_A": [[-8.114, -16.911, 18.771], [-8.122, -15.063, 20.319], [-8.131, -15.019, 17.073], [-9.759, -14.143, 18.817], [-9.793, -12.285, 20.356], [-9.811, -12.264, 17.096], [-11.407, -11.333, 18.835], [-11.42, -9.45, 20.346], [-11.42, -9.479, 17.101], [-4.893, -16.961, 18.785], [-4.916, -15.084, 20.315], [-4.874, -15.064, 17.104], [-6.518, -14.106, 18.792], [-6.54, -12.255, 20.339], [-6.542, -12.202, 17.092], [-8.183, -11.352, 18.829], [-8.176, -9.463, 20.324], [-8.221, -9.504, 17.082], [-9.806, -8.528, 18.813], [-9.758, -6.651, 20.313], [-9.729, -6.704, 17.04], [-1.673, -16.943, 18.78], [-1.674, -15.095, 20.332], [-1.678, -15.056, 17.074], [-3.283, -14.142, 18.822], [-3.334, -12.262, 20.345], [-3.317, -12.248, 17.128], [-4.942, -11.286, 18.822], [-4.949, -9.421, 20.33], [-4.93, -9.428, 17.046], [-6.564, -8.532, 18.778], [-6.52, -6.676, 20.307], [-6.52, -6.703, 16.995], [-3.319, -8.498, 18.816], [-3.273, -6.624, 20.313], [-3.267, -6.653, 17.057], [1.086, -7.018, 14.639], [0.481, -10.046, 14.68], [-0.007, -0.154, 14.639], [-0.976, -3.168, 14.648], [-1.971, -6.243, 14.741], [-2.522, -9.275, 14.644], [-3.786, -1.881, 14.646], [-4.756, -4.922, 14.681], [-5.564, -8.134, 14.689], [-6.749, -1.011, 14.611], [-7.707, -4.031, 14.605], [2.24, -9.137, 13.218], [-1.903, -1.01, 13.21], [-8.682, -2.044, 13.206], [0.118, -5.092, 13.225], [-0.727, -8.141, 13.221], [-4.826, 0.009, 13.219], [-2.812, -4.074, 13.223], [-3.702, -7.156, 13.224], [-4.548, -10.201, 13.234], [-5.726, -3.042, 13.218], [-6.627, -6.08, 13.228], [0.0, 0.0, 11.571], [-0.882, -3.054, 11.571], [-7.642, -4.072, 11.571], [1.176, -7.127, 11.571], [0.294, -10.181, 11.571], [-3.821, -2.036, 11.571], [-1.764, -6.109, 11.571], [-2.645, -9.163, 11.571], [-6.76, -1.018, 11.571], [-4.702, -5.091, 11.571], [-5.584, -8.145, 11.571], [-8.67, -2.036, 10.07], [0.147, -5.091, 10.07], [-6.613, -6.109, 10.07], [2.204, -9.163, 10.07], [-1.91, -1.018, 10.07], [-2.792, -4.072, 10.07], [-0.735, -8.145, 10.07], [-4.85, 0.0, 10.07], [-5.731, -3.054, 10.07], [-3.674, -7.127, 10.07], [-4.556, -10.181, 10.07], [-7.642, -4.072, 8.416], [1.176, -7.127, 8.416], [-5.584, -8.145, 8.416], [0.0, 0.0, 8.416], [-0.882, -3.054, 8.416], [-1.764, -6.109, 8.416], [0.294, -10.181, 8.416], [-3.821, -2.036, 8.416], [-4.702, -5.091, 8.416], [-2.645, -9.163, 8.416], [-6.76, -1.018, 8.416], [-6.613, -6.109, 7.045], [2.204, -9.163, 7.045], [-4.556, -10.181, 7.045], [-8.67, -2.036, 7.045], [0.147, -5.091, 7.045], [-0.735, -8.145, 7.045], [-1.91, -1.018, 7.045], [-2.792, -4.072, 7.045], [-3.674, -7.127, 7.045], [-4.85, 0.0, 7.045], [-5.731, -3.054, 7.045]]}}, {"contact_thickness": "7 planes", "contact_strains": [0.0284, -0.0284], "area_A2": 108.62, "weight": 0.5, "values": {"electron_barrier_eV": 0.796, "hole_barrier_eV": 1.134, "work_function_of_slab_underside_eV": 3.943, "vacuum_level_change_on_adding_sheet_eV": 0.814, "rigid_work_of_separation_J_per_m2": 1.502, "spacing_between_outer_planes_A": 2.432}, "largest_force_eV_per_A": 0.033, "structure_from_learned_potential": {"cell_A": [[-9.699, 0.0, 0.0], [3.233, -11.199, 0.0], [0.0, 0.0, 28.957]], "symbols": ["W", "S", "Se", "W", "S", "Se", "W", "S", "Se", "W", "S", "Se", "W", "S", "Se", "W", "S", "Se", "W", "S", "Se", "W", "S", "Se", "W", "S", "Se", "W", "S", "Se", "W", "S", "Se", "W", "S", "Se", "Mo", "Mo", "Mo", "Mo", "Mo", "Mo", "Mo", "Mo", "Mo", "Mo", "Mo", "Mo", "Mo", "Mo", "Mo", "Mo", "Mo", "Mo", "Mo", "Mo", "Mo", "Mo", "Mo", "Mo", "Mo", "Mo", "Mo", "Mo", "Mo", "Mo", "Mo", "Mo", "Mo", "Mo", "Mo", "Mo", "Mo", "Mo", "Mo", "Mo", "Mo", "Mo", "Mo", "Mo", "Mo", "Mo", "Mo", "Mo", "Mo", "Mo", "Mo", "Mo", "Mo", "Mo", "Mo", "Mo", "Mo", "Mo", "Mo", "Mo", "Mo", "Mo", "Mo", "Mo", "Mo", "Mo", "Mo", "Mo", "Mo", "Mo", "Mo", "Mo", "Mo", "Mo", "Mo", "Mo", "Mo"], "positions_A": [[-10.192, -12.835, 20.388], [-10.208, -10.977, 21.932], [-10.207, -10.942, 18.705], [-11.845, -10.051, 20.416], [-11.867, -8.194, 21.957], [-11.882, -8.177, 18.707], [-13.481, -7.24, 20.427], [-13.49, -5.364, 21.954], [-13.495, -5.382, 18.713], [-6.996, -12.855, 20.411], [-6.99, -10.98, 21.94], [-6.972, -10.976, 18.727], [-8.596, -10.017, 20.408], [-8.619, -8.166, 21.955], [-8.623, -8.132, 18.702], [-10.255, -7.265, 20.429], [-10.263, -5.38, 21.947], [-10.29, -5.407, 18.723], [-11.882, -4.431, 20.418], [-11.846, -2.568, 21.939], [-11.811, -2.607, 18.647], [-3.752, -12.835, 20.401], [-3.75, -10.992, 21.949], [-3.758, -10.971, 18.683], [-5.36, -10.055, 20.422], [-5.4, -8.171, 21.951], [-5.407, -8.166, 18.75], [-7.023, -7.204, 20.426], [-7.019, -5.344, 21.953], [-7.019, -5.334, 18.694], [-8.643, -4.446, 20.413], [-8.609, -2.575, 21.933], [-8.613, -2.6, 18.689], [-5.395, -4.418, 20.422], [-5.36, -2.545, 21.931], [-5.354, -2.566, 18.684], [1.18, -7.268, 16.25], [0.162, -10.265, 16.276], [-0.077, 0.033, 16.22], [-0.946, -2.965, 16.248], [-1.57, -6.012, 16.296], [-2.604, -9.022, 16.272], [-3.996, -2.114, 16.339], [-4.591, -5.153, 16.257], [-5.56, -8.143, 16.22], [-6.83, -0.885, 16.275], [-7.594, -4.128, 16.249], [2.192, -9.174, 14.796], [-1.937, -1.024, 14.826], [-8.67, -2.024, 14.796], [0.173, -5.069, 14.8], [-0.731, -8.137, 14.794], [-4.869, -0.011, 14.814], [-2.788, -4.068, 14.82], [-3.653, -7.115, 14.816], [-4.55, -10.175, 14.798], [-5.747, -3.068, 14.814], [-6.61, -6.114, 14.797], [0.0, 0.0, 13.161], [-0.882, -3.054, 13.161], [-7.642, -4.072, 13.161], [1.176, -7.127, 13.161], [0.294, -10.181, 13.161], [-3.821, -2.036, 13.161], [-1.764, -6.109, 13.161], [-2.645, -9.163, 13.161], [-6.76, -1.018, 13.161], [-4.702, -5.091, 13.161], [-5.584, -8.145, 13.161], [-8.67, -2.036, 11.6], [0.147, -5.091, 11.6], [-6.613, -6.109, 11.6], [2.204, -9.163, 11.6], [-1.91, -1.018, 11.6], [-2.792, -4.072, 11.6], [-0.735, -8.145, 11.6], [-4.85, 0.0, 11.6], [-5.731, -3.054, 11.6], [-3.674, -7.127, 11.6], [-4.556, -10.181, 11.6], [-7.642, -4.072, 10.029], [1.176, -7.127, 10.029], [-5.584, -8.145, 10.029], [0.0, 0.0, 10.029], [-0.882, -3.054, 10.029], [-1.764, -6.109, 10.029], [0.294, -10.181, 10.029], [-3.821, -2.036, 10.029], [-4.702, -5.091, 10.029], [-2.645, -9.163, 10.029], [-6.76, -1.018, 10.029], [-6.613, -6.109, 8.371], [2.204, -9.163, 8.371], [-4.556, -10.181, 8.371], [-8.67, -2.036, 8.371], [0.147, -5.091, 8.371], [-0.735, -8.145, 8.371], [-1.91, -1.018, 8.371], [-2.792, -4.072, 8.371], [-3.674, -7.127, 8.371], [-4.85, 0.0, 8.371], [-5.731, -3.054, 8.371], [-5.584, -8.145, 7.0], [0.0, 0.0, 7.0], [-6.76, -1.018, 7.0], [-7.642, -4.072, 7.0], [1.176, -7.127, 7.0], [0.294, -10.181, 7.0], [-0.882, -3.054, 7.0], [-1.764, -6.109, 7.0], [-2.645, -9.163, 7.0], [-3.821, -2.036, 7.0], [-4.702, -5.091, 7.0]]}, "structure_after_dft": {"cell_A": [[-9.699, 0.0, 0.0], [3.233, -11.199, 0.0], [0.0, 0.0, 28.957]], "symbols": ["W", "S", "Se", "W", "S", "Se", "W", "S", "Se", "W", "S", "Se", "W", "S", "Se", "W", "S", "Se", "W", "S", "Se", "W", "S", "Se", "W", "S", "Se", "W", "S", "Se", "W", "S", "Se", "W", "S", "Se", "Mo", "Mo", "Mo", "Mo", "Mo", "Mo", "Mo", "Mo", "Mo", "Mo", "Mo", "Mo", "Mo", "Mo", "Mo", "Mo", "Mo", "Mo", "Mo", "Mo", "Mo", "Mo", "Mo", "Mo", "Mo", "Mo", "Mo", "Mo", "Mo", "Mo", "Mo", "Mo", "Mo", "Mo", "Mo", "Mo", "Mo", "Mo", "Mo", "Mo", "Mo", "Mo", "Mo", "Mo", "Mo", "Mo", "Mo", "Mo", "Mo", "Mo", "Mo", "Mo", "Mo", "Mo", "Mo", "Mo", "Mo", "Mo", "Mo", "Mo", "Mo", "Mo", "Mo", "Mo", "Mo", "Mo", "Mo", "Mo", "Mo", "Mo", "Mo", "Mo", "Mo", "Mo", "Mo", "Mo", "Mo"], "positions_A": [[-10.121, -12.934, 20.376], [-10.132, -11.082, 21.914], [-10.147, -11.05, 18.656], [-11.768, -10.167, 20.41], [-11.804, -8.308, 21.945], [-11.827, -8.291, 18.682], [-13.421, -7.356, 20.428], [-13.427, -5.478, 21.943], [-13.432, -5.497, 18.7], [-6.904, -12.98, 20.386], [-6.93, -11.1, 21.911], [-6.891, -11.091, 18.7], [-8.533, -10.133, 20.38], [-8.555, -8.279, 21.921], [-8.559, -8.225, 18.673], [-10.201, -7.373, 20.413], [-10.189, -5.494, 21.923], [-10.235, -5.525, 18.674], [-11.811, -4.55, 20.412], [-11.765, -2.675, 21.916], [-11.739, -2.722, 18.648], [-3.681, -12.972, 20.402], [-3.686, -11.108, 21.933], [-3.686, -11.098, 18.687], [-5.298, -10.162, 20.415], [-5.348, -8.283, 21.938], [-5.328, -8.272, 18.718], [-6.955, -7.306, 20.412], [-6.962, -5.451, 21.932], [-6.946, -5.449, 18.633], [-8.578, -4.567, 20.378], [-8.539, -2.708, 21.91], [-8.523, -2.725, 18.612], [-5.334, -4.526, 20.422], [-5.275, -2.653, 21.926], [-5.286, -2.676, 18.68], [1.161, -7.329, 16.223], [0.231, -10.173, 16.236], [-0.015, -0.036, 16.191], [-0.934, -2.989, 16.218], [-1.597, -5.975, 16.261], [-2.613, -9.118, 16.23], [-4.085, -2.162, 16.318], [-4.522, -5.236, 16.247], [-5.565, -8.109, 16.198], [-6.773, -0.76, 16.255], [-7.654, -4.08, 16.264], [2.202, -9.18, 14.757], [-1.934, -1.031, 14.796], [-8.676, -2.011, 14.78], [0.183, -5.072, 14.774], [-0.73, -8.15, 14.759], [-4.852, 0.004, 14.77], [-2.782, -4.063, 14.778], [-3.647, -7.122, 14.768], [-4.556, -10.158, 14.753], [-5.769, -3.079, 14.785], [-6.602, -6.124, 14.79], [0.0, 0.0, 13.171], [-0.882, -3.054, 13.171], [-7.642, -4.072, 13.171], [1.176, -7.127, 13.171], [0.294, -10.181, 13.171], [-3.821, -2.036, 13.171], [-1.764, -6.109, 13.171], [-2.645, -9.163, 13.171], [-6.76, -1.018, 13.171], [-4.702, -5.091, 13.171], [-5.584, -8.145, 13.171], [-8.67, -2.036, 11.611], [0.147, -5.091, 11.611], [-6.613, -6.109, 11.611], [2.204, -9.163, 11.611], [-1.91, -1.018, 11.611], [-2.792, -4.072, 11.611], [-0.735, -8.145, 11.611], [-4.85, 0.0, 11.611], [-5.731, -3.054, 11.611], [-3.674, -7.127, 11.611], [-4.556, -10.181, 11.611], [-7.642, -4.072, 10.04], [1.176, -7.127, 10.04], [-5.584, -8.145, 10.04], [0.0, 0.0, 10.04], [-0.882, -3.054, 10.04], [-1.764, -6.109, 10.04], [0.294, -10.181, 10.04], [-3.821, -2.036, 10.04], [-4.702, -5.091, 10.04], [-2.645, -9.163, 10.04], [-6.76, -1.018, 10.04], [-6.613, -6.109, 8.431], [2.204, -9.163, 8.431], [-4.556, -10.181, 8.431], [-8.67, -2.036, 8.431], [0.147, -5.091, 8.431], [-0.735, -8.145, 8.431], [-1.91, -1.018, 8.431], [-2.792, -4.072, 8.431], [-3.674, -7.127, 8.431], [-4.85, 0.0, 8.431], [-5.731, -3.054, 8.431], [-5.584, -8.145, 7.042], [0.0, 0.0, 7.042], [-6.76, -1.018, 7.042], [-7.642, -4.072, 7.042], [1.176, -7.127, 7.042], [0.294, -10.181, 7.042], [-0.882, -3.054, 7.042], [-1.764, -6.109, 7.042], [-2.645, -9.163, 7.042], [-3.821, -2.036, 7.042], [-4.702, -5.091, 7.042]]}}], "notes_on_the_results": {"notes": ["the sheet is polar, so its ionisation energy and affinity are those of the side that faces the contact; on the free sheet's far side the vacuum level differs from that side's by +0.71 eV, in r²SCAN", "the sheet is chemically bound, by over 1 J/m², so mixed states may lie in its gap, and the barriers only say where the free sheet's edges would lie"]}, "run_times": ["starting structure from the learned potential PET-MAD, 2 runs (102 to 113 atoms): 42 to 81 s each on 16 vCPUs (AMD EPYC).", "r²SCAN+rVV10 relaxation in our DFT code, 2 runs (102 to 113 atoms): 231 to 510 s each on 60 vCPUs (AMD EPYC).", "r²SCAN+rVV10 single point in our DFT code, 2 runs (102 to 113 atoms): 251 to 302 s each on 60 vCPUs (AMD EPYC).", "r²SCAN+rVV10 single points on the whole and its two parts in our DFT code, 2 runs (102 to 113 atoms): 166 to 182 s each on 60 vCPUs (AMD EPYC)."]}